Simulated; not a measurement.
{"formula": "BiP4O12", "space_group": "C2/c", "property": "orbital make-up of the electronic states", "method": {"name": "r²SCAN, with Löwdin's projections of the states", "program": "our DFT code", "known_error": "In our tests on 61 crystals, our DFT code and VASP agreed within 0.05 eV on a centre and 1 point on a share nine times in ten, but another choice of orbitals often changes a share by 10 to 60% of itself, and typically moves a centre by 0.1 eV, or by 0.3 for an early metal's d and 0.7 for a metal's p."}, "notes": ["Our DFT code projects the states on free atoms' orbitals, made orthogonal by Löwdin's method, and our own script averages over energy, so counts and shares are approximate.", "A shell's centre is the mean energy of the middle 80% of its filled states, over all its element's atoms, and its marks are the means around their 10% and 90% points. Its count includes its share of the bonds, so a formally empty shell has one too.", "Energies are from the valence-band top, and states are counted down to −12 eV, or −17 for Bi 6s. A shell may have gaps between its marks, so its centre is a mean and needn't be a level. Weight in a distant band can pull a mark far out, and the centre too.", "The shares of the highest filled and the lowest empty state are means over any states that are degenerate with them. Those within 0.3 eV can differ, since a flatter band nearby can outweigh that state.", "The rest of the states lies in shells that aren't named, such as most elements' outer s, or in no orbital, as between the atoms.", "These states are calculated without spin–orbit coupling, which would split Bi 6p.", "The remaining notes are on the crystal's structure and ground state.", "r²SCAN can choose the wrong magnetic order, or give one to a crystal that really has none."], "caution": "Some of these results are doubtful; see the notes after them.", "structure": {"cell": {"a": 16.011, "b": 7.117, "c": 9.341, "beta": 124.94}, "sites": [["Bi", "4e", 0, 0.2095, 0.25], ["P", "8f", 0.1399, 0.4725, 0.1224], ["P", "8f", 0.1452, 0.1319, 0.6901], ["O", "8f", 0.0647, 0.4871, 0.4332], ["O", "8f", 0.0617, 0.0576, 0.6989], ["O", "8f", 0.1234, 0.3037, 0.1996], ["O", "8f", 0.1373, 0.1111, 0.5223], ["O", "8f", 0.1569, 0.3501, 0.7403], ["O", "8f", 0.2487, 0.4491, 0.1534]], "relaxed_in": "r²SCAN", "starting_structure": "a calculated one from the Materials Project"}, "values": {"filled_shells": {"Bi 6s": {"electrons_per_atom": 1.7, "centre_eV": -7.79, "lower_mark_eV": -10.7, "upper_mark_eV": -0.6}, "Bi 6p": {"electrons_per_atom": 1.1, "centre_eV": -5.29, "lower_mark_eV": -6.8, "upper_mark_eV": -2.3}, "P 3p": {"electrons_per_atom": 1.1, "centre_eV": -5.91, "lower_mark_eV": -10.2, "upper_mark_eV": -2.1}, "O 2p": {"electrons_per_atom": 5.0, "centre_eV": -3.08, "lower_mark_eV": -7.6, "upper_mark_eV": -0.8}}, "shares_within_0.3_eV_of_the_valence_band_top_percent": {"O 2p": 74, "Bi 6s": 20, "P 3p": 2, "the rest": 4}, "shares_within_0.3_eV_of_the_conduction_band_bottom_percent": {"O 2p": 72, "Bi 6s": 21, "P 3p": 2, "the rest": 5}, "shares_of_the_highest_filled_state_percent": {"O 2p": 72, "Bi 6s": 23, "the rest": 4}, "shares_of_the_lowest_empty_state_percent": {"O 2p": 70, "Bi 6s": 22, "P 3p": 3, "the rest": 5}}, "ground_state": {"method": "r²SCAN", "program": "our DFT code", "energy_above_hull_meV_per_atom": 58, "magnetic_order": "antiferromagnetic"}, "notes_on_the_results": {"notes": ["What a shell has below the lowest energy that is counted, as in the 2s bands of N, O and F, is left out, so its count can be short. That limit may run through a band here, so the marks and centres of P 3p may depend on it.", "The remaining notes are on the crystal's structure and ground state.", "Learned potentials relaxed some other structures of this formula and put them higher, and DFT didn't calculate them, so one may still be lower.", "Each spin is spread over several atoms or lies between them. The spin density's absolute value adds up to 1.03 μB per formula unit, and the moments within atomic spheres, without their signs, to 0.68. The state that counts as parallel spins has a net moment of 1.00 μB per formula unit.", "The ground state's band edges weren't searched for again with spin–orbit coupling, so its gap with that may be too wide.", "In r²SCAN, a gap as narrow as this crystal's is often half the real one, or less.", "By the formula's charges, its Bi has a partly filled s shell, so in the real crystal those ions may split into two valences, and have no moments. In our tests the lowest forms of BaBiO₃, SrBiO₃ and BiO₂ had two Bi sites and no moments."]}, "run_times": {"this_property": ["Our DFT code, r²SCAN single point with density of states (68 atoms, 36 k-points, 240-point k-mesh for the density of states, spin-polarised): 9.0 min on 16 vCPUs (Intel Xeon)."]}}